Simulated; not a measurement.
{"formula": "Ba2MgP2", "space_group": "Cmc2_1", "property": "lattice thermal conductivity", "of": {"temperature_K": 300}, "method": {"name": "the phonons' Boltzmann equation with three-phonon, four-phonon and isotope scattering, and wave-like tunnelling between branches, on forces from r²SCAN+rVV10", "program": "The DFT code, phono3py 4.13 and FourPhonon 1.3, with our own scripts for the force constants", "known_error": "In our test of r²SCAN near 300 K on 44 crystals that are bonded in three dimensions, it lay typically 13% above single crystals' measured values and 50% above polycrystals', and one in ten was off by a factor of 2."}, "notes": ["The crystal is taken as perfectly ordered, and any mixing of its elements on one kind of site, as in a solid solution, would usually lower the conductivity, and greatly if their masses differ widely.", "The conductivity is a mean over directions, for the perfect lattice as it is at 0 K, whether or not that survives to this temperature.", "The force constants were fitted to the forces in 142 randomly displaced supercells, with Born charges found by perturbation theory with r²SCAN.", "The strongest bonds set the cubic forces' share, which says little of a loosely held atom.", "The carriers' medians are weighted by the heat that each mode carries, and that of the free path needn't be the product of the other two. These medians follow whichever modes still carry the heat, so more scattering can raise them.", "The carriers' speed along a direction is only its part that way, and the figures that name no direction are of the mean.", "Branches are counted from the lowest at each wavevector.", "The phonons' mesh has 810 wavevectors, and a listed mode's share of the heat is that of all its equivalent wavevectors together. The modes nearest Γ also stand for the longer waves that the mesh misses, so their shares, and those of the lowest frequencies, depend on the mesh.", "Tunnelling between branches is in the conductivity, and is left out of the shares of the heat and of the medians.", "An element's sites are numbered in the order in which the structure lists them.", "Wavevectors q are in the reciprocal axes of the conventional cell. After ≡ comes the shortest equivalent one.", "The remaining notes are on the crystal's structure and ground state.", "The gap in r²SCAN+rVV10 is typically 20 to 30% too narrow, by our tests."], "values": {"conductivity_W_per_m_K": 2.8, "conductivity_by_axis_W_per_m_K": {"a": 4.0, "b": 1.7, "c": 2.5}, "isotopically_pure_conductivity_W_per_m_K": 2.8, "conductivity_in_100_nm_grains_W_per_m_K": 1.9, "conductivity_by_axis_within_one_100_nm_grain_W_per_m_K": {"a": 2.9, "b": 1.1, "c": 1.7}, "frequency_below_which_heat_is_carried_in_100_nm_grains_cm-1": {"50%": 52, "90%": 184}, "percent_of_heat_by_the_lowest_three_branches_in_100_nm_grains": 63, "lattice_thermal_diffusivity_mm2_per_s": 2.1, "isochoric_heat_capacity_MJ_per_m3_K": 1.29, "heat_carriers": {"median_free_path_nm": 37, "median_speed_km_per_s": 2.0, "median_lifetime_ps": 18, "percent_of_heat_capacity_that_carries_half_the_heat": 1.2}, "heat_carriers_along_the_best_direction": {"median_speed_km_per_s": 1.7, "median_lifetime_ps": 16, "percent_of_heat_capacity_that_carries_half_the_heat": 1.1}, "heat_carriers_along_the_worst_direction": {"median_speed_km_per_s": 1.8, "median_lifetime_ps": 21, "percent_of_heat_capacity_that_carries_half_the_heat": 0.27}, "frequency_below_which_heat_is_carried_cm-1": {"50%": 44, "90%": 164}, "percent_of_heat_by_frequency_cm-1": {"0 to 25": 19, "25 to 50": 41, "50 to 75": 21, "75 to 100": 7, "100 to 125": 1, "125 to 150": 0, "150 to 175": 2, "175 to 200": 3, "200 to 225": 2, "over 225": 4}, "percent_of_heat_by_branch": {"1": 21, "2": 23, "3": 29, "4": 4, "5": 2, "6": 2, "7 to 30": 19}, "modes_that_carry_the_most_heat": [{"branch": 3, "at": "q = (1/15, 0, 0)", "equivalent_wavevectors": 2, "frequency_cm-1": 23, "speed_km_per_s": 4.4, "lifetime_ps": 73, "percent_of_heat": 3.1}, {"branch": 3, "at": "q = (1/15, 0, 1/9)", "equivalent_wavevectors": 4, "frequency_cm-1": 31, "speed_km_per_s": 4.3, "lifetime_ps": 37, "percent_of_heat": 2.6}, {"branch": 3, "at": "q = (1/15, 1/3, 1/9)", "equivalent_wavevectors": 8, "frequency_cm-1": 40, "speed_km_per_s": 3.9, "lifetime_ps": 21, "percent_of_heat": 2.5}, {"branch": 3, "at": "q = (0, 1/3, 1/9)", "equivalent_wavevectors": 4, "frequency_cm-1": 33, "speed_km_per_s": 4.0, "lifetime_ps": 32, "percent_of_heat": 2.3}, {"branch": 3, "at": "q = (0, 0, 1/9)", "equivalent_wavevectors": 2, "frequency_cm-1": 19, "speed_km_per_s": 3.9, "lifetime_ps": 69, "percent_of_heat": 2.0}, {"branch": 2, "at": "q = (1/15, 1/3, 1/9)", "equivalent_wavevectors": 8, "frequency_cm-1": 24, "speed_km_per_s": 2.4, "lifetime_ps": 35, "percent_of_heat": 1.6}, {"branch": 1, "at": "q = (1/15, 0, 1/9)", "equivalent_wavevectors": 4, "frequency_cm-1": 16, "speed_km_per_s": 2.3, "lifetime_ps": 81, "percent_of_heat": 1.6}, {"branch": 3, "at": "q = (1/15, 1/3, 0)", "equivalent_wavevectors": 4, "frequency_cm-1": 35, "speed_km_per_s": 4.0, "lifetime_ps": 20, "percent_of_heat": 1.5}], "heat_capacity_weighted_anharmonic_linewidth_percent_of_frequency": 1.7, "cubic_forces_at_classical_thermal_displacements_percent_of_harmonic": 17, "four_phonon_percent_of_heat_carrying_phonons_scattering": 6, "tunnelling_percent_of_conductivity": 4}, "structure": {"cell": {"a": 4.468, "b": 16.898, "c": 8.002}, "sites": [["Ba", "4a", 0, 0.0445, 0], ["Ba", "4a", 0, 0.2033, 0.3273], ["Mg", "4a", 0, 0.4074, 0.1397], ["P", "4a", 0, 0.1674, 0.7097], ["P", "4a", 0, 0.4458, 0.8061]], "relaxed_in": "r²SCAN+rVV10", "starting_structure": "a calculated one, made by putting other elements into a structure from the Materials Project or the Crystallography Open Database and relaxing it with the learned potential PET-OMat"}, "ground_state": {"method": "r²SCAN+rVV10", "program": "dft", "energy_above_hull_meV_per_atom": 0, "magnetic_order": "none"}, "notes_on_the_results": {"notes": ["The conductivity would be 7% higher without four-phonon scattering, and 2% lower in the relaxation-time approximation.", "Our own correction for the longest sound waves, which phono3py's mesh samples poorly, gives 11% of the conductivity.", "The grains' walls are taken to scatter every phonon. The conductivity in grains includes 0.12 W/(m K) of tunnelling, which was calculated again with the walls' scattering added to the modes' widths. The values by axis within one grain include tunnelling.", "Tunnelling isn't calculated again for the mean values without four-phonon scattering and with one isotope of each element, but is held at 0.11 W/(m K).", "By the fitted force constants, the lowest optical mode at Γ is 62 cm⁻¹, moving the atoms mostly along a, with 98% of its kinetic energy on Ba (95% on Ba2); and the lowest mode of the waves that double the cell, at the zone-boundary point q = (1, 0, 0) ≡ (0, 1, 0), is 40 cm⁻¹, moving the atoms mostly along c, with 77% of its kinetic energy on Ba (59% on Ba1 and 19% on Ba2) and 16% on P (11% on P2). Under 40 cm⁻¹ the fit can be off by tens of cm⁻¹, and can hide a weak instability. A mode can be low because its atoms are heavy, so these shares needn't show which atom is held most loosely.", "A separate calculation of its harmonic spectrum, by frozen waves, found no imaginary mode at its own wavevectors."]}, "run_times": {"this_property": ["Drawing of randomly displaced supercells: 2 s on 4 vCPUs (AMD EPYC).", "r²SCAN+rVV10 single point, 146 runs: from 7 s (30 atoms, 2×2×2 k-mesh) to 24 s (50 atoms, 2×2×2 k-mesh) on 16 vCPUs, summing to 28 min.", "r²SCAN DFPT permittivity and Born charges with their ground state (10 atoms, 80 k-points, further k-points of its own for the field's response): 37 s on 16 vCPUs (AMD EPYC).", "phono3py and FourPhonon, phonon Boltzmann transport with three-phonon scattering and randomly sampled four-phonon processes, after a fit of force constants to given forces (10 atoms, 810 three-phonon q-points): 3.0 min on 16 vCPUs (Intel Xeon).", "Together these used 8.5 vCPU-hours."]}}